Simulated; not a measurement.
{"formula": "Na2TbScSe4", "space_group": "P2/m", "property": "refractive index and optical absorption", "method": {"name": "r²SCAN by independent particles, moved to HSE06's gap, without excitons, local fields, phonons or spin–orbit coupling", "program": "our DFT code", "known_error": "We have no test with 4f electrons held in the core, and in our tests on 54 other crystals with direct gaps over 1.2 eV, it missed the refractive index measured below the gap by 3% on average."}, "notes": ["The 4f electrons of Tb are held in the core, so every transition from or to them is missing, and the real crystal can absorb light below these onsets.", "The onsets share the error of HSE06's gap. In our tests on six semiconductors with 4f electrons in the core, HSE06's gap was narrower than the measured one, mostly an edge of absorption, by 0.35 eV on average and by up to 0.6.", "The remaining notes are on the crystal's structure and ground state.", "Tb is calculated as trivalent, with its 4f electrons held in the core, so their moment and levels are left out. Its PAW file is pslibrary's, regenerated with an added f projector that was set by agreement with VASP.", "The gap in r²SCAN is typically 20 to 30% too narrow, by our tests."], "values": {"refractive_index_at_long_wavelengths": 2.42, "electronic_permittivity": 5.88, "refractive_index_at_589_nm": 2.62, "refractive_index_at_589_nm_by_polarisation": {"perpendicular to the ab plane": 2.45, "along b": 2.7, "along a": 2.71}, "birefringence_at_long_wavelengths": 0.17, "birefringence_at_589_nm": 0.253, "abbe_number": null, "onset_of_direct_absorption_at_1_per_μm_eV": 3.1, "onset_above_band_gap_eV": 0.75, "onset_of_direct_absorption_at_10_per_μm_eV": 3.29, "direct_absorption_at_589_nm_per_μm": 0, "efficiency_of_an_ideal_solar_cell_0.5_μm_thick_by_direct_absorption_percent": 4.8}, "structure": {"cell": {"a": 6.996, "b": 4.039, "c": 7.287, "beta": 108.66}, "sites": [["Na", "1a", 0, 0, 0], ["Na", "1e", 0.5, 0.5, 0], ["Tb", "1f", 0, 0.5, 0.5], ["Sc", "1g", 0.5, 0, 0.5], ["Se", "2m", 0.2545, 0, 0.7287], ["Se", "2n", 0.2701, 0.5, 0.2776]], "relaxed_in": "r²SCAN", "starting_structure": "a calculated one from the Alexandria database"}, "ground_state": {"method": "r²SCAN", "program": "our DFT code", "energy_above_hull_meV_per_atom": 12, "magnetic_order_without_4f_moments": "none"}, "notes_on_the_results": {"notes": ["Every transition is moved up by 0.53 eV, which makes the least direct gap 2.37 eV, as in HSE06. That is also its band gap, to within 0.02 eV.", "The transition across r²SCAN's least direct gap, at Γ, is weak: its Kane energy 2|p|²/m is 0.04 eV, as a mean over polarisations. That is summed over the 2 transitions within about 0.03 eV of the lowest. The first transition at that point whose mean Kane energy is 1 eV or more lies 0.75 eV higher.", "Direct absorption that is under 1 per μm, but can still matter in a thick piece, begins at the least direct gap of 2.37 eV.", "Some polarisation reaches 1 per μm at 2.79 eV, and at 3.33 eV all of them do, a spread of 0.54 eV. The first polarisation lies along b and the last perpendicular to the ab plane, 90° apart.", "Up to 9 eV, the mean ε₂, smoothed by 0.1 eV, has peaks of 10 at 3.6 eV, 6.8 at 5.4 eV, 6.9 at 6.1 eV and 6.7 at 7.4 eV.", "The mean index rises by 0.1991 from 656 to 486 nm, for an Abbe number of 8.2, which doesn't count, since the crystal absorbs at or near those wavelengths.", "Sunlight (AM1.5G) offers 8.1 mA/cm² above the band gap of 2.36 eV, of which a film 500 nm thick on a mirror, with no reflection at its front, absorbs 2.6. With only the radiative loss of a perfect absorber with that gap, a film's efficiency would be 4.8%."]}, "run_times": {"this_property": ["Our DFT code, HSE06 single point with band energies (8 atoms, 54 k-points, bands at 4 k-points): 67 s on 16 vCPUs (Intel Xeon).", "Our DFT code, r²SCAN single point with independent-particle optics (8 atoms, 96 k-points, 48-point k-mesh for the optics, 99 bands, k·p interpolation between the k-points): 76 s on 4 vCPUs (Intel Xeon).", "Our DFT code, r²SCAN single point with independent-particle optics (8 atoms, 96 k-points, 1 k-point for the optics, 25 empty bands): 25 s on 4 vCPUs (Intel Xeon).", "Together these used 25 vCPU-minutes."]}}